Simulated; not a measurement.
{"formula": "Sr2GeBr6", "space_group": "P2_1/c", "property": "effective masses", "method": {"name": "r²SCAN+rVV10 without spin–orbit coupling or phonons, as the bare bands' conductivity masses, averaged over each edge's carriers at 300 K", "program": "The DFT code and BoltzTraP2 26.3.1", "known_error": "We have no test on bands as narrow as its holes', whose masses depend strongly on the functional, and whose real carriers often hop as small polarons, while in our tests the electrons' masses of 12 semiconductors were 8% off HSE06's."}, "notes": ["A carrier's mass is the harmonic mean over directions.", "The distance to the next band is the least at one k-point, among the states within 0.1 eV of the edge.", "Coordinates of k are in the reciprocal axes of the conventional cell.", "The remaining notes are on the crystal's structure and ground state.", "The gap of a halide in r²SCAN+rVV10 is typically 25 to 35% too narrow, by our tests."], "structure": {"cell": {"a": 6.884, "b": 7.938, "c": 12.044, "beta": 123.9}, "sites": [["Sr", "4e", 0.2905, 0.1121, 0.7487], ["Ge", "2a", 0, 0, 0], ["Br", "4e", 0.1318, 0.0338, 0.2614], ["Br", "4e", 0.2227, 0.6864, 0.0591], ["Br", "4e", 0.3992, 0.1761, 0.0629]], "relaxed_in": "r²SCAN+rVV10", "starting_structure": "a calculated one from the Alexandria database"}, "values": {"electron_mass_mₑ": 1.3, "electron_masses_by_direction_mₑ": {"along b": 0.66, "at 15° from c": 1.7, "at 15° from the normal to the bc plane": 4.8}, "electron_density_of_states_mass_mₑ": 1.6, "effective_density_of_conduction_states_at_300_K_per_cm3": 5e+19, "conduction_bottom_at": "zone-boundary point k = (0.5, 0, 0)", "distance_to_the_next_conduction_band_eV": 0.02, "hole_mass_mₑ": 3.0, "hole_masses_by_direction_mₑ": {"at 5° from [10−1]": 1.8, "at 25° from the normal to the bc plane": 4.2, "along b": 5.0}, "hole_density_of_states_mass_mₑ": 2.8, "effective_density_of_valence_states_at_300_K_per_cm3": 1.2e+20, "valence_top_at": "Γ", "distance_to_the_next_valence_band_eV": 0.0}, "ground_state": {"method": "r²SCAN+rVV10", "program": "dft", "energy_above_hull_meV_per_atom": 11, "magnetic_order": "none"}, "run_times": {"this_property": ["r²SCAN+rVV10 single point with band energies, 5 runs (18 atoms, 24 k-points): from 18 s (bands at 33 k-points) to 63 s (bands at 320 k-points) on 16 vCPUs (Intel Xeon), summing to 3.3 min.", "BoltzTraP2, band interpolation and Boltzmann transport (18 atoms, 6 bands, 485 irreducible k-points): 4 s on 4 vCPUs (AMD EPYC).", "Together these used 54 vCPU-minutes."]}}